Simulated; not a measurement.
{"formula": "Nb3Se5Cl7", "space_group": "P2_1/m", "property": "relaxed structure and ground state", "method": {"name": "r²SCAN", "program": "dft", "in_general": "The crystal is relaxed with density functional theory in a plane-wave PAW code, using r²SCAN, a meta-GGA functional, with spin. DFT starts from a learned potential's guess (PET-MAD or PET-OMat) where that lies near the starting structure, and from the starting structure too where the guess goes far. A few collinear magnetic orders are tried wherever a moment survives, and the relaxation keeps the starting symmetry unless such an order lowers it. All this is at 0 K, for perfectly ordered crystals, without zero-point energy, spin–orbit coupling, a Hubbard U or long-range dispersion forces."}, "values": {"volume_Å3_per_atom": 27.01, "density_g_per_cm3": 3.78, "formation_energy_eV_per_atom": -1.208, "cohesive_energy_eV_per_atom": 3.94, "band_gap_eV": 1.35, "least_direct_gap_eV": 1.37, "magnetic_order": "none"}, "structure": {"cell": {"a": 8.073, "b": 12.711, "c": 8.32, "beta": 108.37}, "sites": [["Nb", "2e", 0.1005, 0.25, 0.0223], ["Nb", "4f", 0.4752, 0.1094, 0.4412], ["Se", "2e", 0.075, 0.25, 0.7426], ["Se", "4f", 0.2233, 0.5305, 0.3782], ["Se", "4f", 0.3294, 0.0259, 0.6537], ["Cl", "2e", 0.2216, 0.25, 0.376], ["Cl", "2e", 0.5579, 0.25, 0.6797], ["Cl", "2e", 0.6585, 0.25, 0.3536], ["Cl", "4f", 0.0911, 0.6183, 0.9566], ["Cl", "4f", 0.3447, 0.1168, 0.106]], "relaxed_in": "r²SCAN", "starting_structure": "a measured one from the Crystallography Open Database", "before_relaxation": {"space_group": "P2_1/m", "cell": {"a": 7.599, "b": 12.675, "c": 8.051, "beta": 106.27}, "sites": [["Nb", "2e", 0.0939, 0.25, 0.0223], ["Nb", "4f", 0.4767, 0.11, 0.4392], ["Se", "2e", 0.0697, 0.25, 0.7369], ["Se", "4f", 0.213, 0.5303, 0.3756], ["Se", "4f", 0.315, 0.0265, 0.657], ["Cl", "2e", 0.2108, 0.25, 0.375], ["Cl", "2e", 0.5545, 0.25, 0.6819], ["Cl", "2e", 0.6762, 0.25, 0.3532], ["Cl", "4f", 0.1094, 0.6164, 0.9596], ["Cl", "4f", 0.354, 0.1182, 0.0983]]}}, "measured": ["Measured at an unlisted temperature: a = 7.599 Å, b = 12.675 Å, c = 8.051 Å and β = 106.27° (Rijnsdorp and Jellinek, Journal of Solid State Chemistry 28, 149, 1979; COD 1525157). The relaxed volume is 8.8% larger. In the measured cell, the relaxed fractional coordinates put every atom within 0.14 Å of its measured place."], "notes_on_the_results": {"notes": ["Relaxed Nb₃Se₅Cl₇: space group P2_1/m, 30 atoms in the primitive cell, 27.01 Å³ per atom, 3.78 g/cm³", "Neighbours: Nb1 has 1 Se at 2.27 Å and 5 Cl (2 at 2.32, 2 at 2.52 and 1 at 2.79 Å) [NbSeCl₅ octahedron, uneven bonds, angles 74 to 103°]. Nb2 has 4 Cl at 2.57 to 2.65 Å, 4 Se (2 at 2.62, 1 at 2.63 and 1 at 2.64 Å) and 1 Nb at 2.93 Å. Se1 has 1 Nb at 2.27 Å. Se2 and Se3 have 1 Se at 2.30 Å and 2 Nb at 2.62 to 2.64 Å. Cl1 has 3 Nb (2 at 2.64 and 1 at 2.79 Å). Cl2, Cl3 and Cl5 have 2 Nb at 2.52 to 2.65 Å (87 to 109° apart). Cl4 has 1 Nb at 2.32 Å.", "The strongest bonds, judged by their lengths, form chains, and the shortest contact between those is Se–Cl at 3.51 Å.", "Formation energy: −1.208 eV per atom, from bcc Nb (space group Im-3m), trigonal Se (space group P3_121) and Cl₂ molecules.", "Magnetism: no moments survive from a start with parallel spins.", "Band gap (r²SCAN): 1.35 eV, indirect, from the zone-boundary point k = (0.5, 0, 0) to the zone-boundary point k = (0, 0, 0.5). The least direct gap is 1.37 eV, at the zone-boundary point k = (0.5, 0, 0). Here k is in the reciprocal axes of the conventional cell."]}, "run_times": {"this_calculation": ["r²SCAN single point (30 atoms, 12 k-points, spin-polarised): 11 s on 16 vCPUs (AMD EPYC).", "r²SCAN relaxation, 2 runs (30 atoms): 45 s (48 k-points, 2 steps) and 1.8 min (12 k-points, 10 steps) on 16 vCPUs (Intel Xeon).", "r²SCAN single point with band energies, 3 runs (30 atoms, 12 k-points): from 24 s (bands at 40 k-points) to 1.8 min (bands at 58 k-points) on 16 vCPUs, summing to 3.6 min.", "Together these used 1.7 vCPU-hours."]}}